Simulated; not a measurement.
{"formula": "AgSbS2", "space_group": "C2/c", "property": "point defect", "of": {"defect": "Eu on Ag's site", "site": ["Ag", "4e", 0, 0.4918, 0.25]}, "method": {"name": "HSE06 supercell at one k-point, with the atoms held where r²SCAN left them after a search in PBEsol, and corrected for its size", "program": "VASP 6.6.1, with our DFT code for the band gap and the permittivities, and pydefect 0.10.1 for the correction", "known_error": "Levels of a 4f shell weren't checked against measurement, but in r²SCAN Eu's lay 1.1 and 2.9 eV nearer the valence band, in two crystals, than an empirical model of spectra puts them."}, "notes": ["Each charge's spin was set by Hund's rule. Only the nearest neighbours are listed, so longer bonds may be left out.", "The remaining notes are on the crystal's structure and ground state.", "r²SCAN puts Cu's and Ag's filled d levels too high, so such a compound's gap is typically 0.6 to 1.1 eV too narrow, and can close."], "caution": "The crystal's structure or ground state is in some doubt; see the notes after the results.", "structure": {"cell": {"a": 12.796, "b": 4.627, "c": 13.274, "beta": 98.65}, "sites": [["Ag", "4a", 0, 0, 0], ["Ag", "4e", 0, 0.4918, 0.25], ["Sb", "8f", 0.2451, 0.0244, 0.8722], ["S", "8f", 0.1087, 0.3075, 0.4142], ["S", "8f", 0.1439, 0.1522, 0.699]], "relaxed_in": "r²SCAN", "starting_structure": "a measured one from the Crystallography Open Database"}, "values": {"host_band_gap_eV": 2.12, "stable_charges": [1, 0], "further_charges_may_be_stable": true, "transition_levels": [{"charges": "+1/0", "above_valence_band_eV": 1.78, "below_conduction_band_eV": 0.34}]}, "ground_state": {"method": "r²SCAN", "program": "our DFT code", "energy_above_hull_meV_per_atom": 0, "magnetic_order": "none"}, "notes_on_the_results": {"notes": ["Charges from +2 to 0 were calculated, in a supercell of 80 atoms whose images lie 12.8 Å apart. There, at one mean-value k-point, away from Γ, VASP relaxed ten defect structures with PBEsol, and then, with r²SCAN, the best at each charge that the defect held. A relaxation stops, often at its first step in the second functional, once it is predicted to gain under 4 meV more in the first or 8 meV in the second, and that gain is counted. One that runs out of steps may have up to 50 meV left. The size correction (after Kumagai and Oba) uses a static permittivity of 11 to 21 by axis. Of two sites it is on the one that is lowest at a charge of +2, by 0.25 eV in PBEsol. Its other charges were started only there, and on another site its levels may differ.", "VASP then ran HSE06 on two of the defect's structures and on the perfect cell, with the atoms held. Those are the states that were stable in r²SCAN or might become so, and the hybrid hasn't tested any other charge. The valence-band top is the perfect cell's highest level, moved by r²SCAN's step from its k-point to the true top, and the gap of 2.1 eV is HSE06's by our DFT code. These values leave out spin–orbit coupling, which narrows the ground state's gap by 0.03 eV.", "As the Fermi level rises through the gap, the defect's charge goes from +1 to 0. (+1/0) lies 1.78 eV above the valence-band top and 0.34 eV below the conduction-band bottom. No negative state was found to be stable in the gap.", "Counting from the valence-band top, the study from r²SCAN's energies, in the same gap, has (+1/0) at 1.71 eV.", "At a charge of +1, with seven unpaired electrons and 99% of the atoms' spin on one Eu, it has 6 S at 2.79 to 2.99 Å, where Ag had 4 S at 2.55 to 2.63 Å, and lies 0.7 Å off the site. At a charge of 0, with eight unpaired electrons and 92% of the atoms' spin on one Eu, it has 6 S at 2.78 to 2.99 Å, where Ag had 4 S at 2.55 to 2.63 Å, and lies 0.7 Å off the site.", "Where Eu has a partly filled d or f shell, its levels are less sure, since its structures and spins are r²SCAN's, and a hybrid too can misplace such a shell. Spin–orbit coupling is left out, though it is strong in the f shell of Eu. No run was made at a negative charge, since the search stops where PBEsol shows no level of the defect's own for more electrons, so such a state isn't ruled out.", "The remaining notes are on the crystal's structure and ground state.", "Learned potentials relaxed some other structures of this formula and put them higher, and DFT didn't calculate them, so one may still be lower."]}, "run_times": {"this_property": ["Our DFT code, r²SCAN single point (16 atoms, 30 k-points): 12 s on 4 vCPUs (AMD EPYC).", "Our DFT code, HSE06 single point with band energies (16 atoms, 30 k-points, bands at 4 k-points): 2.3 min on 16 vCPUs (AMD EPYC).", "Our DFT code, r²SCAN single point with band energies (16 atoms, 60 k-points, bands at 4 k-points): 20 s on 4 vCPUs (AMD EPYC).", "Our DFT code, r²SCAN DFPT Γ-point phonons, permittivity and Born charges with their ground state (16 atoms, 40 k-points, further k-points of its own for the field's response): 3.3 min on 16 vCPUs (AMD EPYC).", "pydefect, finite-size charge corrections, 8 runs: 2 to 3 s each on 4 vCPUs, summing to 17 s.", "Its runs, timed or not, include those on the perfect crystal, and the semilocal search for the defect's structures."]}}